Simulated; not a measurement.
{"formula": "Cs2Al2GeSi", "space_group": "P4mm", "property": "optical response and colour of a metal", "method": {"name": "r²SCAN", "program": "dft", "known_error": "In our tests on 21 metals, its reflectance near 633 nm missed the measured one by 4 percentage points in the median, but by 19 to 28 in copper, TiN and AuAl₂, and in an earlier test by 38 in VN."}, "notes": ["The spectrum is that of independent particles, without local fields or spin–orbit coupling. The free electrons' damping isn't calculated, but taken as 0.1 eV. The transitions between bands are smeared by 0.1 eV, and their lifetimes, which would smooth peaks and dips, are left out.", "A reflectance is a flat surface's at normal incidence, and the colour is that of its mirror reflection in daylight. They and ε are means over polarisations. The film is free-standing and has that mean ε, and the sunlight is AM1.5G. The sphere is far smaller than the wavelength, and a value for a range is a mean over photon energy.", "The lowest plasmon is taken as the first energy at which ε₁ rises through zero with an ε₂ under 2, or under 5 if that zero is sharp. The strongest peak of energy loss can lie far higher."], "values": {"unscreened_plasma_energy_of_free_electrons_eV": 2.08, "least_unscreened_plasma_energy_over_polarisations_eV": 0.24, "polarisation_of_plasmon_and_onset": "across c", "lowest_plasmon_eV": 0.63, "interband_onset_eV": null, "width_of_clear_window_above_plasmon_eV": 0.01, "reflectance_percent": {"450 nm": 48, "550 nm": 39, "633 nm": 36, "650 nm": 36}, "permittivity_at_633_nm": {"ε1": 14, "ε2": 6.6}, "interband_ε2": {"0.5 eV": 0.35, "0.75 eV": 1.8, "1 eV": 5.8, "1.25 eV": 5.3, "1.5 eV": 3.0, "2 eV": 6.7, "3 eV": 17, "5 eV": 5.8}, "colour_CIELAB": {"L*": 69, "a*": -1, "b*": -9, "C*": 9}, "sunlight_absorbed_by_an_opaque_piece_percent": 63, "daylight_through_a_10_nm_film_percent": 36, "width_of_hyperbolic_range_eV": 0.28, "absorption_of_a_small_sphere_in_water_um2_per_um3": {"400 to 700 nm": 7.8, "700 to 1350 nm": 3.1}, "mean_interband_ε2_from_800_to_2500_nm": 3.6}, "structure": {"cell": {"a": 4.336, "c": 9.414}, "sites": [["Cs", "1a", 0, 0, 0], ["Cs", "1b", 0.5, 0.5, 0.3113], ["Al", "2c", 0.5, 0, 0.6572], ["Ge", "1a", 0, 0, 0.4986], ["Si", "1b", 0.5, 0.5, 0.8092]], "relaxed_in": "r²SCAN", "starting_structure": "a calculated one from the Open Quantum Materials Database"}, "ground_state": {"method": "r²SCAN", "program": "dft", "energy_above_hull_meV_per_atom": 0, "magnetic_order": "none"}, "notes_on_the_results": {"notes": ["The free electrons' plasma energy is 2.08 eV (2.5 across c and 0.2 along c). The plasmon is given for light polarised across c, where the crystal conducts best. With the transitions between bands, the lowest plasmon lies at 0.63 eV, where that polarisation's ε₁ rises through zero and ε₂, with the free electrons' part, is 3.4. With such a loss a zero counts only if its width is under a fifth of its energy, and this one's width is 0.10 eV, which depends on the assumed damping. By axis, the lowest plasmons are: 0.63 eV across c and none under 8 eV along c.", "Up to 8 eV, the mean ε₂ of the transitions between bands has local peaks of 6.9 at 1.1 eV, 19 at 2.8 eV and 16 at 3.6 eV. For light polarised across c, the ε₂ of the transitions between bands is already over 1 at 0.3 eV, the lowest energy that is looked at, so no onset is given. But it falls under 1 higher up. Counting only energies below 5 eV, it stays there longest from 0.36 eV, and that stretch ends at 0.64 eV. It stays under 1 from the plasmon up to 0.64 eV, which is a clear window of 0.01 eV, less than the transitions are smeared by.", "Between 0.5 and 5 eV, a small sphere of it in water absorbs with its most prominent peak at 0.59 eV, where its cross-section for each volume is 11 μm² per μm³ and ε is −3.0 + 3.7i for the polarisation that absorbs most. By 5 eV that cross-section has risen further, to 81. The sphere's plasmon needs ε₁ near −3.5 and a small ε₂.", "From 0.3 eV, the lowest energy that is looked at, to 0.58 eV the crystal is hyperbolic: ε₁ is negative for one polarisation and positive for another, and in both larger in size than ε₂. The loss matters least at 0.38 eV, where ε is −31 + 12i across c and 10 + 0.19i along c. Its upper end is set by the negative ε₁, and just beyond it ε is −3.0 + 3.7i across c."]}, "run_times": {"this_property": ["r²SCAN single point with independent-particle optics (6 atoms, 384 k-points, 192-point k-mesh for the optics, 71 bands, k·p interpolation between the k-points): 21 s on 4 vCPUs (AMD EPYC)."]}}